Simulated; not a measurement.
{"formula": "Mg2CrV3O8", "space_group": "R-3", "property": "band gap", "method": {"name": "HSE06, without phonons or spin–orbit coupling", "program": "dft", "known_error": "In our tests on 44 magnetic insulators of 3d metals, HSE06 missed the measured gap, mostly an edge of absorption, by 0.7 eV on average, and was usually too wide."}, "notes": ["The least direct gap is taken within one spin.", "HSE06's band edges were sought on its k-mesh, at points where the ground state's bands lie at or near their edges, and where its own levels pointed to a narrower gap. So a place that symmetry doesn't fix is usually taken from those bands, and is only rough.", "Excitations within a partly filled d shell can absorb light far below this gap.", "Coordinates of k are in the reciprocal axes of the conventional cell.", "The remaining notes are on the crystal's structure and ground state.", "r²SCAN+U can choose the wrong magnetic order, or give one to a crystal that really has none.", "With a U, an order of the d orbitals can distort a crystal far more than it really does."], "values": {"band_gap_eV": 2.77, "gap_type": "indirect", "valence_top_at": "zone-boundary point k = (0, 0, 1.5)", "conduction_bottom_at": "zone-boundary point k = (0.5, 0, 0.5)", "least_direct_gap_eV": 2.95, "least_direct_gap_at": "near k = (0.25, 0, 1)", "sizes_of_the_largest_moments_within_atomic_spheres_μB": {"Cr": 2.45, "V": 1.53}}, "structure": {"cell": {"a": 5.946, "c": 14.558}, "sites": [["Mg", "6c", 0, 0, 0.3745], ["Cr", "3a", 0, 0, 0], ["V", "9d", 0.5, 0, 0.5], ["O", "6c", 0, 0, 0.2388], ["O", "18f", 0.0274, 0.5053, 0.7516]], "relaxed_in": "r²SCAN+U (U = 1 eV on Cr and 1 eV on V)", "starting_structure": "a guess, made by putting other elements into another crystal's structure, and relaxing or resizing it with learned potentials"}, "ground_state": {"method": "r²SCAN+U", "program": "dft", "energy_above_hull_meV_per_atom": 2, "band_gap_eV": 1.22, "magnetic_order": "ferrimagnetic"}, "notes_on_the_results": {"notes": ["Both edges belong to the majority spin.", "The remaining notes are on the crystal's structure and ground state.", "The crystal's structure is within 0.1 Å of space group R-3m.", "The crystal's relaxation began in space group R-3m with 14 atoms in the primitive cell, and didn't keep that symmetry."]}, "run_times": {"this_property": ["HSE06 single point with band energies (14 atoms, 4×4×4 k-mesh, bands at 2 k-points, spin-polarised): 61 s on 16 vCPUs (AMD EPYC)."]}}